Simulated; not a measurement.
{"formula": "Mg3Ag4Ga4", "space_group": "C2/m", "property": "optical response and colour of a metal", "method": {"name": "r²SCAN", "program": "dft", "known_error": "In our tests on 21 metals, its reflectance near 633 nm missed the measured one by 4 percentage points in the median, but by 19 to 28 in copper, TiN and AuAl₂, and in an earlier test by 38 in VN."}, "notes": ["The spectrum is that of independent particles, without local fields or spin–orbit coupling. The free electrons' damping isn't calculated, but taken as 0.1 eV. The transitions between bands are smeared by 0.1 eV, and their lifetimes, which would smooth peaks and dips, are left out.", "A reflectance is a flat surface's at normal incidence, and the colour is that of its mirror reflection in daylight. They and ε are means over polarisations. The film is free-standing and has that mean ε, and the sunlight is AM1.5G. The sphere is far smaller than the wavelength, and a value for a range is a mean over photon energy.", "r²SCAN puts the filled d bands of Ag too high, so any transitions from them begin too low, in a true metal by some tenths of an eV.", "The lowest plasmon is taken as the first energy at which ε₁ rises through zero with an ε₂ under 2, or under 5 if that zero is sharp. The strongest peak of energy loss can lie far higher. Over 8 eV ε₁ often grazes zero, so the plasmon can be many eV wide, and another zero could have counted. Its energy hasn't been tested against measurement."], "values": {"unscreened_plasma_energy_of_free_electrons_eV": 5.9, "least_unscreened_plasma_energy_over_polarisations_eV": 4.74, "polarisation_of_plasmon_and_onset": "in the direction in which the crystal conducts best", "lowest_plasmon_eV": 11.2, "interband_onset_eV": null, "reflectance_percent": {"450 nm": 73, "550 nm": 73, "633 nm": 73, "650 nm": 72}, "permittivity_at_633_nm": {"ε1": -14, "ε2": 28}, "interband_ε2": {"0.5 eV": 128, "0.75 eV": 67, "1 eV": 39, "1.25 eV": 26, "1.5 eV": 21, "2 eV": 27, "3 eV": 12, "5 eV": 2.9}, "plasmonic_quality_−ε1/ε2_at_633_nm": 0.49, "colour_CIELAB": {"L*": 88, "a*": 0, "b*": 0, "C*": 1}, "sunlight_absorbed_by_an_opaque_piece_percent": 25, "daylight_through_a_10_nm_film_percent": 16, "width_of_hyperbolic_range_eV": 0.0, "absorption_of_a_small_sphere_in_water_um2_per_um3": {"400 to 700 nm": 10, "700 to 1350 nm": 3.4}, "mean_interband_ε2_from_800_to_2500_nm": 49}, "structure": {"cell": {"a": 28.122, "b": 4.546, "c": 3.076, "beta": 95.77}, "sites": [["Mg", "2a", 0, 0, 0], ["Mg", "4i", 0.3618, 0, 0.8657], ["Ag", "4i", 0.0907, 0, 0.5829], ["Ag", "4i", 0.2681, 0, 0.2649], ["Ga", "4i", 0.1834, 0, 0.6792], ["Ga", "4i", 0.4546, 0, 0.4585]], "relaxed_in": "r²SCAN", "starting_structure": "a calculated one from the Alexandria database"}, "ground_state": {"method": "r²SCAN", "program": "dft", "energy_above_hull_meV_per_atom": 23, "magnetic_order": "none"}, "notes_on_the_results": {"notes": ["The free electrons' plasma energy is 5.90 eV (6.7 along c, 6.0 along b and 4.7 perpendicular to the bc plane). The plasmon is given for light polarised in the direction in which the crystal conducts best. With the transitions between bands, the lowest plasmon lies at 11.20 eV, where that polarisation's ε₁ rises through zero and ε₂, with the free electrons' part, is 1.1.", "Up to 8 eV, the mean ε₂ of the transitions between bands has a local peak of 29 at 1.9 eV. For light polarised in the direction in which the crystal conducts best, the ε₂ of the transitions between bands is already over 1 at 0.3 eV, the lowest energy that is looked at, so no onset is given. A clear window, in which it stays under 1 just above the plasmon, is looked for only where the plasmon lies under 5 eV.", "At 633 nm, by axis, ε is −24 + 12i along c, −9.6 + 34i at 3° from b and −8.3 + 38i nearly perpendicular to the bc plane. Depending on the polarisation, the reflectance runs from 67 to 84%, a contrast of 17 points.", "The absorption of a small sphere of it in water has no strong, clear peak between 0.5 and 5 eV, but rises to 173 μm² per μm³ by 5 eV. The sphere's plasmon needs ε₁ near −3.5 and a small ε₂.", "From 1.61 eV to 1.79 eV, ε₁ is negative for one polarisation and positive for another. But to count as hyperbolic it has to be larger in size than ε₂ in both, and no such range is 0.05 eV wide. Within that stretch it comes nearest at 1.68 eV, where ε is −31 + 17i along c and 2.6 + 29i along b.", "The remaining notes are on the crystal's structure and ground state.", "The crystal's relaxation began in space group P-1 with 11 atoms in the primitive cell, and ended within 0.03 Å of the higher symmetry of space group C2/m."]}, "run_times": {"this_property": ["r²SCAN single point with independent-particle optics (11 atoms, 336 k-points, 168-point k-mesh for the optics, 141 bands, k·p interpolation between the k-points): 81 s on 16 vCPUs (AMD EPYC)."]}}